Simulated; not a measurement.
{"formula": "Ni15PtAl4", "space_group": "P4/mmm", "property": "magnetic ground state among collinear orders", "method": {"name": "r²SCAN", "program": "dft", "known_error": "On metals of V to Ni other than oxides and halides in our tests, it told rightly whether a magnet has a net moment or is an antiferromagnet in 82 of 96, made strong magnets' net moments 14% too large on average, and gave moments to 13 of 22 that have no magnetic order. Its competing phases and elements may have used any of our builds. Put on one zero, their energies agreed within 0.13 meV per atom in nine of ten, but about one magnetic run in fifty ended in another state."}, "notes": ["The moments are spins alone, and a site's is that within a sphere whose radius is about 0.4 of its atom's shortest bond.", "A label such as Ni1 counts that element's sites, in the structure's order.", "The values with spin–orbit coupling rest on a further run, with no atom moved and the spins started along c. All the others leave it out.", "Moments that are too large can reverse the polarisation's sign, as they do in iron.", "In our tests r²SCAN made most magnetic metals' net moments too large, a few by over half. A weak moment can be several times too large, and even a large one may not be real."], "caution": "Some of these results are doubtful; see the notes after them.", "structure": {"cell": {"a": 3.551, "c": 17.694}, "sites": [["Ni", "1a", 0, 0, 0], ["Ni", "2e", 0, 0.5, 0.5], ["Ni", "2g", 0, 0, 0.2032], ["Ni", "2g", 0, 0, 0.401], ["Ni", "4i", 0, 0.5, 0.1041], ["Ni", "4i", 0, 0.5, 0.3024], ["Pt", "1c", 0.5, 0.5, 0], ["Al", "2h", 0.5, 0.5, 0.2045], ["Al", "2h", 0.5, 0.5, 0.4016]], "relaxed_in": "r²SCAN", "starting_structure": "a calculated one from the Alexandria database"}, "values": {"magnetic_order": "ferromagnetic", "kind_of_order_is_decided_in_this_method": true, "net_moment_μB_per_formula_unit": 6.32, "magnetisation_T": 0.33, "site_moments_μB": {"Ni1": 0.64, "Ni2": 0.35, "Ni3": 0.43, "Ni4": 0.37, "Ni5": 0.64, "Ni6": 0.35, "Pt": 0.37, "Al1": -0.03, "Al2": -0.03}, "spin_polarisation_at_fermi_level_percent": -65, "with_spin_orbit": {"sizes_of_spin_moments_μB": {"Ni": {"from": 0.33, "to": 0.62}, "Pt": 0.34}, "net_spin_moment_μB_per_formula_unit": 5.98}, "without_it_on_the_same_k_points": {"sizes_of_spin_moments_μB": {"Ni": {"from": 0.34, "to": 0.65}, "Pt": 0.37}, "net_spin_moment_μB_per_formula_unit": 6.25}, "list_of_orders": [{"order": "parallel spins", "energy_meV_per_magnetic_atom": 0}, {"order": "spins opposed in none of the Ni5–Ni5 pairs at 2.51 Å, all of the Ni3–Ni4 pairs at 3.50 Å and none of the Ni5–Ni5 pairs at 3.69 Å (0.4 to 0.7 μB on only 73% of the Ni)", "energy_meV_per_magnetic_atom": 8.1}, {"order": "spins opposed in half of the Ni5–Ni5 pairs at 2.51 Å and all at 3.69 Å (0.4 μB on only 27% of the Ni and no moment on Pt)", "energy_meV_per_magnetic_atom": 25}]}, "ground_state": {"method": "r²SCAN", "program": "dft", "energy_above_hull_meV_per_atom": 31}, "notes_on_the_results": {"notes": ["By their coarse meshes of k-points, the list's energies can be several meV off.", "The polarisation is averaged over about 0.1 eV, and is negative since it favours the minority spin.", "This is the lowest state found from 49 collinear starts. The list's distances and energies, per Ni or Pt atom, are from rougher runs with fewer k-points, on the structure relaxed from parallel spins. With the two compared states relaxed and with the full k-points, the best other state lies 8.4 meV per Ni or Pt atom higher. The list leaves out further states, from +27 up."]}}